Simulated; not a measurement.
{"material": "amorphous Zn₅₁In₃₃Mg₁₆ oxide", "family": "amorphous oxide semiconductors", "design": {"base": "Zn", "second": "Mg", "second_percent": 16, "third": "In", "third_percent": 33, "fourth": null, "fourth_percent": 0}, "nominal_atomic_percent": {"In": 15.24, "Mg": 7.39, "O": 53.81, "Zn": 23.56}, "method": "One cell of this glass, which learned potentials quenched from the melt and DFT then relaxed. One cell's values scatter about the glass's. Springs kept the hot anions from pairing. So fast a quench leaves more disorder than a real glass has, and the composition may really crystallise or unmix. VASP then calculated the cells in r²SCAN+rVV10 at one k-point, without spin. A cell counts as relaxed if no force is over 0.15 eV/Å. A learned potential proposes how the ions follow a strain or a field, and directions in which it slides are pinned. That can leave one cell's modulus a fifth too high. The moduli are Voigt's averages, an upper bound. Neighbours are counted within 1.32 times the cation's usual distance to its three nearest anions, and their means are over the cations. The mean bond length averages each kind of bond's median. The formation energy is from the elements' crystals and molecules, whose runs had their own cutoff and k-meshes, with no correction. The electrons' responses are plain r²SCAN's. ε∞ is from our DFT code, by perturbation theory on a 3×3×3 mesh, with the cells as VASP had relaxed them. The ions' part of κ is VASP's, with Born charges from a finite field at one k-point. The spectrum is VASP's, of independent electrons on a 3×3×3 mesh, with the empty bands raised by HSE06's shift. Tauc's line is fitted where α is 30,000 to 200,000 per cm, and no gap is given where it ends well below the cells' lowest transitions. The index is at 633 nm, from our DFT code's ε∞, with that spectrum's dispersion.", "check_against_measurements": {"summary": "Against measurements on dense films and bulk glasses of oxides and oxynitrides, this method's mean error, and its root-mean-square error in a change, were: density 1% low and 5% (45 cases); Young's modulus 18% low and 21% (29 cases); index 1% high and 3% (34 cases); dielectric constant κ 3% low and 37% (76 cases); Tauc gap 13% low and 23% (31 cases, and 1 with no value). Over amorphous materials of all sorts, they were 1% high and 2% for 50 bond lengths, and 1% high and 13% for 53 coordination numbers. No formation energy or thermal conductivity was compared. Those cases had ε∞ from VASP's finite field at one k-point, so the index and κ with our DFT code's ε∞ haven't been compared with measurements.", "properties": {"density": {"bar": "met", "least_change_taken_as_resolved": "12%"}, "Young's modulus": {"bar": "missed, with an error in a change of 21% (23% among films), against a bar of 11% and 64% for predicting no change", "least_change_taken_as_resolved": "26%"}, "refractive index": {"bar": "missed, with an error in a change of 4.1% among films, against a bar of 3.5% and 19% for predicting no change", "least_change_taken_as_resolved": "7%"}, "dielectric constant κ": {"bar": "missed, with an error in a change of 37% (45% among films), against a bar of 15% and 90% for predicting no change", "least_change_taken_as_resolved": "57%"}, "mean bond length": {"bar": "missed, with an error in a change of 2.7% among films, against a bar of 2% and 22% for predicting no change", "least_change_taken_as_resolved": "4%"}, "mean coordination number": {"bar": "missed, with an error in a change of 13% (15% among films), against a bar of 10% and 69% for predicting no change", "least_change_taken_as_resolved": "17%"}}}, "atoms_in_the_cell": {"In": 16, "Mg": 7, "O": 55, "Zn": 24}, "density_g_per_cm3": 5.536, "youngs_modulus_gpa": 98.117, "mean_coordination": 4.596, "mean_bond_length_angstrom": 2.054, "formation_energy_ev_per_atom": -1.765, "static_dielectric_constant": 12.721, "refractive_index": 2.108, "bulk_modulus_gpa": 100.394, "shear_modulus_gpa": 36.69, "electronic_dielectric_constant": 4.134, "hse06_gap_between_levels_at_gamma_ev": 2.151, "failures": [], "structure_from_the_learned_potential": {"cubic_cell_side_angstrom": 11.027, "positions_angstrom": {"In": [[1.566, 3.197, 0.142], [5.112, 6.199, 5.953], [7.438, 0.955, 7.334], [6.868, 8.011, 2.586], [3.832, 8.063, 2.811], [0.451, 8.862, 10.41], [2.278, 10.915, 1.398], [4.305, 8.89, 10.506], [2.636, 6.394, 8.34], [7.855, 8.45, 6.751], [2.553, 2.311, 4.027], [5.716, 11.012, 4.374], [2.586, 3.471, 7.464], [1.949, 0.476, 8.537], [4.784, 2.484, 1.637], [5.502, 3.223, 5.098]], "Mg": [[1.084, 10.097, 4.634], [5.49, 3.235, 8.492], [7.948, 5.254, 8.039], [0.114, 4.733, 5.824], [3.94, 5.928, 0.489], [3.488, 9.309, 6.963], [9.793, 7.278, 4.891]], "O": [[6.072, 10.021, 10.59], [9.267, 5.85, 9.701], [1.041, 2.096, 7.53], [3.714, 1.966, 8.647], [1.601, 0.744, 3.249], [3.668, 7.414, 6.758], [6.688, 1.562, 1.538], [9.844, 5.375, 4.428], [9.268, 8.825, 10.503], [8.217, 3.579, 0.616], [5.36, 9.678, 2.873], [4.702, 10.465, 6.044], [1.358, 5.157, 7.264], [6.598, 4.66, 9.399], [7.593, 0.305, 5.134], [7.66, 10.058, 7.923], [1.218, 3.993, 4.314], [7.721, 6.49, 1.424], [2.335, 5.038, 10.499], [0.006, 7.43, 0.912], [4.246, 4.779, 4.429], [0.923, 7.581, 8.765], [10.871, 8.563, 4.113], [5.888, 2.178, 6.796], [2.806, 3.193, 2.017], [1.536, 1.155, 10.776], [1.687, 10.013, 6.561], [2.696, 6.345, 2.093], [4.249, 4.801, 7.786], [5.441, 7.018, 3.879], [10.737, 2.942, 9.865], [5.235, 4.562, 1.203], [0.052, 10.397, 1.47], [10.346, 0.051, 4.581], [4.099, 6.97, 9.743], [0.204, 10.426, 9.007], [0.12, 4.373, 1.26], [5.006, 7.637, 1.133], [2.38, 9.153, 0.244], [6.468, 1.634, 9.267], [9.881, 7.791, 6.869], [6.728, 6.95, 7.557], [3.687, 10.207, 8.809], [8.846, 0.51, 10.652], [4.184, 0.657, 0.724], [3.417, 2.458, 5.855], [8.006, 8.162, 4.683], [6.973, 3.914, 3.631], [9.045, 2.115, 6.875], [9.694, 4.765, 7.201], [9.646, 2.398, 3.285], [4.758, 1.765, 3.674], [6.707, 4.767, 6.182], [2.288, 9.314, 3.097], [7.985, 9.787, 2.334]], "Zn": [[7.97, 2.796, 2.393], [9.227, 10.148, 0.979], [4.867, 0.598, 9.816], [10.644, 4.101, 3.085], [8.166, 4.758, 4.988], [10.622, 0.98, 10.17], [0.254, 9.064, 7.4], [10.715, 0.819, 2.799], [10.524, 6.29, 8.228], [5.645, 5.265, 2.977], [0.572, 8.515, 2.402], [9.281, 1.539, 5.101], [7.856, 9.949, 9.798], [9.101, 7.065, 0.223], [2.623, 4.938, 3.322], [1.193, 5.977, 0.812], [8.948, 9.854, 4.105], [10.365, 2.99, 7.954], [6.964, 5.038, 0.292], [9.769, 4.319, 10.8], [5.53, 6.146, 8.852], [6.135, 10.728, 1.384], [4.278, 1.036, 6.934], [7.588, 1.968, 10.767]]}}, "structure_relaxed_by_dft": {"cubic_cell_side_angstrom": 11.016, "positions_angstrom": {"In": [[1.571, 3.185, 0.133], [5.098, 6.19, 5.949], [7.428, 0.953, 7.327], [6.864, 8.007, 2.603], [3.83, 8.05, 2.808], [0.44, 8.858, 10.399], [2.277, 10.901, 1.394], [4.3, 8.882, 10.497], [2.625, 6.383, 8.343], [7.833, 8.442, 6.733], [2.558, 2.302, 4.025], [5.718, 11.001, 4.366], [2.577, 3.466, 7.457], [1.938, 0.471, 8.529], [4.781, 2.475, 1.637], [5.497, 3.222, 5.1]], "Mg": [[1.091, 10.088, 4.63], [5.479, 3.237, 8.485], [7.93, 5.258, 8.023], [0.125, 4.731, 5.807], [3.944, 5.92, 0.488], [3.489, 9.301, 6.959], [9.775, 7.273, 4.878]], "O": [[6.07, 9.994, 10.574], [9.254, 5.844, 9.682], [1.033, 2.094, 7.53], [3.702, 1.979, 8.649], [1.605, 0.739, 3.238], [3.65, 7.405, 6.755], [6.679, 1.554, 1.535], [9.843, 5.371, 4.415], [9.254, 8.812, 10.495], [8.212, 3.574, 0.624], [5.347, 9.666, 2.873], [4.723, 10.448, 6.05], [1.346, 5.151, 7.262], [6.589, 4.654, 9.393], [7.596, 0.306, 5.131], [7.683, 10.051, 7.903], [1.218, 3.977, 4.313], [7.711, 6.482, 1.442], [2.349, 5.023, 10.47], [0.003, 7.419, 0.904], [4.235, 4.766, 4.422], [0.919, 7.582, 8.754], [10.857, 8.565, 4.107], [5.881, 2.179, 6.795], [2.804, 3.184, 2.009], [1.542, 1.146, 10.755], [1.694, 10.017, 6.561], [2.696, 6.341, 2.08], [4.245, 4.801, 7.764], [5.433, 7.011, 3.886], [10.729, 2.939, 9.86], [5.228, 4.546, 1.199], [0.052, 10.39, 1.457], [10.349, 0.058, 4.587], [4.084, 6.965, 9.739], [0.193, 10.413, 8.993], [0.137, 4.368, 1.248], [5.007, 7.625, 1.13], [2.373, 9.141, 0.233], [6.459, 1.634, 9.254], [9.861, 7.789, 6.852], [6.708, 6.951, 7.551], [3.684, 10.201, 8.799], [8.833, 0.509, 10.648], [4.182, 0.646, 0.724], [3.411, 2.449, 5.857], [7.989, 8.158, 4.664], [6.969, 3.902, 3.641], [9.023, 2.13, 6.874], [9.671, 4.771, 7.169], [9.643, 2.397, 3.283], [4.752, 1.762, 3.672], [6.7, 4.768, 6.186], [2.287, 9.298, 3.097], [7.97, 9.785, 2.345]], "Zn": [[7.961, 2.777, 2.397], [9.206, 10.135, 0.986], [4.862, 0.595, 9.805], [10.637, 4.11, 3.068], [8.171, 4.737, 5.002], [10.608, 0.98, 10.174], [0.241, 9.066, 7.39], [10.706, 0.819, 2.794], [10.509, 6.293, 8.21], [5.647, 5.257, 2.975], [0.578, 8.492, 2.396], [9.291, 1.552, 5.104], [7.85, 9.934, 9.78], [9.085, 7.051, 0.226], [2.618, 4.921, 3.298], [1.202, 5.978, 0.791], [8.937, 9.864, 4.115], [10.348, 3.004, 7.952], [6.961, 5.034, 0.298], [9.758, 4.32, 10.792], [5.519, 6.147, 8.849], [6.134, 10.707, 1.377], [4.278, 1.032, 6.939], [7.584, 1.972, 10.755]]}}, "run_times": ["r²SCAN response to a field in our DFT code, 4 runs (97 to 104 atoms): 29 to 32 s each on one H100."]}